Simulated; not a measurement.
{"title": "A matched pair for the selective deposition of Mo: MoCl₅, with no inhibitor, on Mo(110) and on chlorinated HfO₂", "precursor": "MoCl₅ [molybdenum pentachloride]", "co-reactant": "H₂ [hydrogen]", "series": ["Selective deposition: each precursor, with no inhibitor, on two surfaces. The first is bare Mo(110), and the second is chlorinated monoclinic HfO₂(-111), with 2.3 terminal Cl and 6.9 bridging Cl per nm²", "Selective deposition: MoCl₅ [molybdenum pentachloride], with no inhibitor, on two surfaces. The first is bare Mo(110), and the second is each member in turn"], "method": "Plane-wave PAW DFT, on periodic slabs. Learned potentials quenched any glass and proposed the poses and paths, and r²SCAN+rVV10 refined the lowest, so it gives the structures, bond lengths and charges. The other functionals' energies are single points on those structures, with hybrids only where the slab has a gap. A lower pose or path may exist, and only a few sorts of first reaction were searched.", "known_errors": "Such calculations failed our test of whether they predict a measured selectivity. A kinetic rule, which we fixed beforehand, turned their energies into a call of growth on one surface, on the other, or with no selectivity. It was right for 22 of 50 published cases (44%), where always saying “no selectivity” is right for 25. Of the 25 selective cases it got 6 and had 3 backwards, and it called 9 of the other 25 selective. Where all the functionals agreed it was right for 19 of 38. On 24 further cases it got 11, as does that same guess. This tests the slabs, the energies and that rule together, and says nothing of any one energy's accuracy. The simpler comparisons of rates that are given here weren't tested themselves, and neither they nor the methods' agreement should be read as a forecast of whether or where a film grows. Each surface is one small, ideal patch, which is taken to stay as it is. A rate is that of the most reactive site that was found, however scarce, so a face with few such sites can seem as reactive as one with many. Steps, grain boundaries, dirt, later reactions, the precursor's decomposition in the gas and the growth of nuclei are left out, so a ratio of first steps' rates isn't a film's selectivity. This method's transition states missed our check against measurements: r²SCAN+rVV10 put 18 of 19, mostly of small molecules on silicon and metals, lower against the gas than experiments do, and was off by 0.38 eV on average (76% of their mean size, or 3.7 decades in a rate at 250 °C), and rev-vdW-DF2 by 0.30 eV (59%). A second check judged r²SCAN+rVV10's mean errors by pass marks that we fixed beforehand. Its measurements are mostly of small molecules, and its desorptions mostly of weakly bound ones, near 200 K. The 55 free-energy barriers to desorption from metals were 22% off, mostly too high, which passes, but is no better than guessing one value for all (rev-vdW-DF2 was 30% off, mostly too low, and misses). Without Au and Ag r²SCAN+rVV10's error is 32%, which would miss. The 31 on bare oxides and graphite were 18% off, which passes (rev-vdW-DF2 was 29% off, and misses). The 20 prefactors of desorption were 1.5 decades off, mostly too high, which only just passes, but is no better than guessing one value for all. The 16 free-energy barriers to a first reaction on metals were 26% off, mostly too low, which misses (rev-vdW-DF2 was 26% off, mostly too low, and misses). The 14 free-energy barriers to a layer's decomposition on metals were 51% off, mostly too high, which misses, and is no better than guessing one value for all (rev-vdW-DF2 was 50% off, and misses). The worst was four times too high, in a perfect layer that left its fragments no free site, and 3 more layers gave no value. The 10 chances that a precursor reacts at a collision were 4.2 decades off, too high in 8, which misses, and is no better than guessing one value for all (rev-vdW-DF2 was 4.0 decades off, too high in 8, and misses). About half of those references are our estimates from the dose that saturates a face, whereas the calculation is for its best site. The 12 chances that H₂ or CH₄ reacts at a collision with a metal were 1.6 decades off, too high in 12, which passes (rev-vdW-DF2 was 1.0 decades off, too high in 10, and passes). The 43 full layers' densities were 27% off, which misses. On metals the outcome was right for 42 of 43 molecules that react on heating, and 18 of 27 that leave whole, which misses. Another 5 of its slowest cases hadn't ended. No rate was checked for a precursor of Mo, Ru or Hf, on a native oxide, or for any precursor on a layer.", "definitions": "Energies are electronic ones, in eV, with no zero-point term. A binding energy, a top and a reaction energy count from the surface and the molecule apart, and are negative where they lie lower. A reaction's top is its highest saddle, or what stands in for one, and its products may lie higher still. Its barrier is that top above the whole molecule's bound state, as it's given. No barrier was searched between that state and the gas or a path's start, so the desorption barrier is taken as the binding's size. A reaction's values are those of the site where its path was followed, and its product may lie lower at another. A table of the fastest reaction's rates takes each method's own fastest at each temperature. A star marks what is bound to the surface, and ·H a molecule or ligand that has taken up a hydrogen.", "rates": {"about": "Rates are by transition-state theory, from each named method's energies on r²SCAN+rVV10's structures, with a value for each temperature. The spread is the range of the methods' logarithms. rev-vdW-DF2 and optB88-vdW are close kin, so their agreement shows little. Gases are ideal, with their translation, rigid rotation, symmetry number and spin. Calculated vibrations are r²SCAN+rVV10's harmonic ones, of the whole molecule and of the surface's light atoms that it engages. A small imaginary one counts as real, and any under 50 cm⁻¹ is raised to that. Every site is taken to cover 0.2 nm², to match the calculated one, to ignore its neighbours and to trap each molecule that strikes it while it's empty. Desorption follows from that by detailed balance. “At once” marks a constant over kT/h, about 10¹³ s⁻¹, where this theory fails and no spread is given. A reaction's rate is how fast an unreacted site is converted for good, if that were its only reaction. A product can fall back until its by-product leaves, or until a further step uses it up, which is assumed to take a second. Only the time that a site spends unreacted is counted, so a rate can exceed that step's. A reaction with no barrier, whose product lies below the bound molecule, is taken straight from the gas, with no wait as that molecule, so its rate is an upper limit. An H atom that splits off an arriving molecule on a metal is assumed not to return. The rate includes the wait for a molecule, so it can't exceed the collisions, and methods that all reach that limit may still differ on the barrier. Tunnelling, other conformers and a weakly bound molecule's free gliding are left out, so the spread isn't the whole error. These are single steps on an ideal face, and not rates of growth.", "celsius": [250, 400, 550], "pressures_Pa": {"precursor": 10, "co-reactant": 100}}, "surfaces": {"Mo(110)": {"is": "bare Mo(110)", "work_function_eV": {"r²SCAN+rVV10": 4.74}}, "chlorinated HfO₂": {"is": "chlorinated monoclinic HfO₂(-111), with 2.3 terminal Cl and 6.9 bridging Cl per nm²", "note": "Its Cl are crowded, as close as about 3 Å, so taking one off also releases strain.", "slab's_band_edges_from_the_vacuum_eV": {"r²SCAN+rVV10": {"highest_filled": -7.85, "lowest_empty": -4.2}, "HSE06-D3(BJ)": {"highest_filled": -8.45, "lowest_empty": -3.81}}}}, "precursor_on_the_clean_surfaces": {"Mo(110)": {"cell": "1.12 nm², 64 atoms before the gas, 3×3 k-points and 510 eV", "doubts": ["Some of these results are doubtful; see the notes after them."], "whole_molecule": {"held_by": "4 bonds between its Mo and the face's Mo and 8 bonds between its Cl and the face's Mo", "shortest_distances_Å": {"its Mo to the face's Mo": 2.58, "its Cl to the face's Mo": 2.41}, "its_most_stretched_bond": "Mo–Cl, by 16%", "bader_charge_of_the_bound_molecule_e": -1.8, "binding_energy_eV": {"r²SCAN+rVV10": -6.78, "rev-vdW-DF2": -6.31, "optB88-vdW": -6.23, "spread": "0.55 eV (8%)"}, "vibrations": "calculated", "desorption": {"log10_prefactor_per_second_at_400_C": 17.4, "log10_rate_constant_per_second": {"r²SCAN+rVV10": [-46.6, -32.3, -23.3], "rev-vdW-DF2": [-42.0, -28.8, -20.4], "optB88-vdW": [-41.3, -28.2, -19.9], "spread": [5.3, 4.1, 3.4]}}}, "fastest_reaction_by_r²SCAN+rVV10_at_400_C": {"equation": "MoCl₅ → MoCl₄* + Cl*", "doubts": ["Some of these results are doubtful; see the notes after them."], "sort": "scission of its Mo–Cl bond", "bader_charge_of_the_gas's_atoms_at_its_end_e": -2.19, "reaction_energy_eV": {"r²SCAN+rVV10": -7.56, "rev-vdW-DF2": -6.98, "optB88-vdW": -6.85, "spread": "0.71 eV (9%)"}, "vibrations": "calculated", "notes_on_the_results": {"doubts": ["No barrier was found on the path to its product, so its rate is an upper limit."]}}, "log10_rate_of_the_fastest_reaction_per_site_per_second": {"r²SCAN+rVV10": [4.1, 4.1, 4.0], "rev-vdW-DF2": [4.1, 4.1, 4.0], "optB88-vdW": [4.1, 4.1, 4.0], "spread": [0.0, 0.0, 0.0]}, "notes_on_the_results": {"doubts": ["The search for poses also met a reacted state (MoCl₅ → MoCl₃* + Cl* + Cl*) at about -7.7 eV in r²SCAN+rVV10, below the bound molecule and every product on the surface that is given. No path to it is given, so the molecule may be held more firmly than these values and rates suggest."]}}, "chlorinated HfO₂": {"cell": "1.31 nm², 120 atoms before the gas, 1×1 k-points and 540 eV", "whole_molecule": {"held_by": "1 bond between its Mo and the face's Cl", "shortest_distances_Å": {"its Mo to the face's Cl": 2.79}, "its_most_stretched_bond": "Mo–Cl, by 3%", "bader_charge_of_the_bound_molecule_e": -0.07, "binding_energy_eV": {"r²SCAN+rVV10": -0.58, "rev-vdW-DF2": -0.48, "optB88-vdW": -0.67, "HSE06-D3(BJ)": -0.82, "spread": "0.34 eV (59%)"}, "vibrations": "calculated", "desorption": {"log10_rate_constant_per_second": {"r²SCAN+rVV10": [12.7, "at once", "at once"], "rev-vdW-DF2": ["at once", "at once", "at once"], "optB88-vdW": [11.8, 12.9, "at once"], "HSE06-D3(BJ)": [10.4, 11.8, 12.7]}}}, "reactions": "None was found, of the sorts that are searched."}}, "co_reactant_on_the_clean_surface": {"Mo(110)": {"cell": "1.12 nm², 64 atoms before the gas, 3×3 k-points and 510 eV", "whole_molecule": {"held_by": "2 bonds between its H and the face's Mo", "shortest_distances_Å": {"its H to the face's Mo": 1.88}, "its_most_stretched_bond": "H–H, by 17%", "bader_charge_of_the_bound_molecule_e": -0.17, "binding_energy_eV": {"r²SCAN+rVV10": -0.5, "rev-vdW-DF2": -0.4, "optB88-vdW": -0.35, "spread": "0.15 eV (30%)"}, "vibrations": "calculated", "desorption": {"log10_prefactor_per_second_at_400_C": 14.4, "log10_rate_constant_per_second": {"r²SCAN+rVV10": [10.2, 11.2, 11.7], "rev-vdW-DF2": [11.1, 11.9, 12.3], "optB88-vdW": [11.6, 12.3, 12.6], "spread": [1.4, 1.1, 0.9]}}}, "fastest_reaction_by_r²SCAN+rVV10_at_400_C": {"equation": "H₂ → H* + H*", "doubts": ["Some of these results are doubtful; see the notes after them."], "sort": "scission of its H–H bond", "lengths_at_its_top_Å": {"H–H, parting": 1.06}, "bader_charge_of_the_gas's_atoms_at_its_end_e": -0.98, "barrier_eV": {"r²SCAN+rVV10": 0.05, "rev-vdW-DF2": 0.07, "optB88-vdW": 0.08, "spread": "0.03 eV"}, "top_eV": {"r²SCAN+rVV10": -0.45, "rev-vdW-DF2": -0.34, "optB88-vdW": -0.27, "spread": "0.18 eV (40%)"}, "reaction_energy_eV": {"r²SCAN+rVV10": -1.62, "rev-vdW-DF2": -1.41, "optB88-vdW": -1.33, "spread": "0.29 eV (18%)"}, "vibrations": "calculated", "log10_prefactor_per_second_at_400_C": 13.0, "notes_on_the_results": {"doubts": ["By r²SCAN+rVV10 at 400 °C its H could return within a second, so its rate holds only if that H is carried off."]}}, "log10_rate_of_the_fastest_reaction_per_site_per_second": {"r²SCAN+rVV10": [6.2, 6.2, 6.1], "rev-vdW-DF2": [6.2, 6.1, 6.0], "optB88-vdW": [6.2, 6.0, 5.9], "spread": [0.0, 0.2, 0.2]}}}, "comparison": {"about": "These are calculated steps on ideal slabs, and no forecast of whether or where a film grows, even where the methods agree. A rule that we built on such steps called 22 of 50 published cases of selective deposition rightly (44%), where always saying “no selectivity” gets 25. What follows comes from the same states as the rates above. The precursor's uptake is how often an empty site gains it for at least a second. Where the bound molecule stays that long, every collision is assumed to count, less any that a calculated saddle before that state turns back. Otherwise it's the collisions times the chance of its likeliest reaction that leaves its central atom there. It has a range where a product can fall back or carry that atom off, or where the whole molecule, if it ignored its neighbours, would fill most sites but leaves within a second, as the further step that uses that state up takes a second or no time. Where r²SCAN+rVV10 has a by-product leave within that second, its calculated exit is the further step, and gives no range.", "at_400_C": "By r²SCAN+rVV10, on Mo(110) the precursor binds by 6.8 eV and stays, and is assumed to be taken up at every collision, which is an upper limit, as any barrier on its way in is left out. On chlorinated HfO₂ the precursor soon desorbs, and has no reaction, as far as our few DFT runs show, that leaves its central atom there."}, "run_times": {"about": "Measured hours of all the calculations that this pair draws on, most of which other records share. A card is a GPU.", "programs": ["dft", "dft", "PET-MAD-S 1.6.0", "simple-dftd3 1.7"], "r²SCAN+rVV10": {"core_hours": 297.31}, "rev-vdW-DF2": {"core_hours": 11.41}, "optB88-vdW": {"core_hours": 12.83}, "HSE06-D3(BJ)": {"core_hours": 10.35}, "searches, and other runs": {"core_hours": 24.36, "card_hours": 0.01}}}